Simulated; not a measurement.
{"formula": "Na3MoO4Cl", "space_group": "P4/nmm", "property": "the band gap in the modified Becke–Johnson potential, a semilocal stand-in for a hybrid", "method": {"name": "the mBJ potential, starting from the crystal as relaxed in r²SCAN", "program": "VASP 6.6.1", "run_in": "mBJ", "in_general": "Tran and Blaha's potential (2009) is made for gaps. It is self-consistent on the ground state's structure and magnetic order, without spin–orbit coupling. In our tests against measured gaps, it erred by 0.2 eV without bias for 29 common s–p semiconductors, where r²SCAN was 0.55 too low. mBJ averaged 0.7 too low for wide-gap insulators, 0.4 for empty d shells and 1.3 for copper(I). Open d shells can be far off. VASP gives the potential and its levels, and our own scripts find the band edges.", "caveats": ["The authors of mBJ fitted its two parameters to the measured band gaps of 23 solids, and this crystal may have been among them."]}, "structure": {"origin_choice": 2, "cell": {"a": 7.456, "c": 5.304}, "sites": [["Na", "2c", 0.25, 0.25, 0.3566], ["Na", "4d", 0, 0, 0], ["Mo", "2b", 0.75, 0.25, 0.5], ["O", "8i", 0.25, 0.5602, 0.299], ["Cl", "2c", 0.25, 0.25, 0.8415]], "relaxed_in": "r²SCAN", "starting_structure": "a measured one from the Crystallography Open Database"}, "values": {"band_gap_in_mBJ_in_eV": 5.09, "excess_of_the_least_direct_gap_over_the_band_gap_in_mBJ_in_eV": 0.03}, "notes_on_the_results": {"notes": ["Band gap in mBJ, by VASP, on the structure that r²SCAN gave: 5.09 eV, indirect, from Z to Γ. The least direct gap is 5.12 eV, at Γ.", "The potential's strength c, which follows from the cell's mean of |∇ρ|/ρ, is 1.47. Becke and Johnson's own potential has c = 1.", "Band gap in r²SCAN itself, by our DFT code in the ground state: 4.80 eV, indirect, from Z to Γ."]}, "run_times": {"this_calculation": ["VASP, mBJ ground state and band-edge search (18 atoms, 45 k-points): 3.0 min on 16 vCPUs (AMD EPYC)."]}}